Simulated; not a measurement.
{"formula": "MnMoO4", "space_group": "C2/m", "property": "magnetocrystalline anisotropy and orbital moments", "method": {"name": "r²SCAN with spin–orbit coupling, in the projected form, by second variation, without the spins' canting", "program": "dft", "known_error": "On insulators with first-row d³ or high-spin d⁵ ions in our tests, it missed the measured anisotropy by up to 0.35 meV per magnetic atom. On eight of those in the DFT code, second variation missed by up to 0.13 meV, which was half of that crystal's measured value, and gave the wrong sign for one with a tiny anisotropy. r²SCAN has no unique form for spins that can tilt. On 60 random magnets with small cells, in the DFT code but with older PAW data and coarser k-meshes, the spin–orbit part in its multicollinear form, which we trust less, differed from the projected form's by a median of 21%, and had the other sign for 6."}, "notes": ["The anisotropy is for 0 K, and includes the dipolar energy.", "The remaining notes are on the crystal's structure and ground state.", "A real form can lie above another if it is made at high pressure or temperature. DFT can also misrank two forms, as r²SCAN puts rutile above anatase, and hcp Co above bcc.", "In our tests on oxides of divalent Mn or Ni, the gap in r²SCAN with a U was mostly too narrow, by up to 1.8 eV.", "r²SCAN+U can choose the wrong magnetic order, or give one to a crystal that really has none."], "caution": "Some of these results are doubtful; see the notes after them.", "values": {"anisotropy_constant_MJ_per_m3": 0.062, "anisotropy_energy_meV_per_magnetic_atom": 0.034, "easy_axis": "[0.38 0 1]", "hard_axis": "[1 0 −0.48]", "direction_is_clear_of_the_known_error": false}, "structure": {"cell": {"a": 10.531, "b": 9.528, "c": 7.174, "beta": 106.48}, "sites": [["Mn", "4g", 0, 0.1835, 0], ["Mn", "4i", 0.2058, 0, 0.3628], ["Mo", "4h", 0, 0.2501, 0.5], ["Mo", "4i", 0.2696, 0, 0.9057], ["O", "4i", 0.1424, 0, 0.0367], ["O", "4i", 0.1995, 0, 0.652], ["O", "8j", 0.0419, 0.1531, 0.3094], ["O", "8j", 0.1361, 0.348, 0.03], ["O", "8j", 0.1378, 0.3539, 0.6073]], "relaxed_in": "r²SCAN+U (U = 1.7 eV on Mn and 2.7 eV on Mo)", "starting_structure": "a measured one from the Crystallography Open Database"}, "measured": ["The measured direction of the moments is perpendicular to the 9.5 Å axis, at 67° and 58° to the 10.5 Å axis, for the two Mn sites, at 5.5 K, by neutron diffraction, on a powder (doi:10.1524/zkri.1994.209.12.936).", "A measured direction is that of the real order, which may not be the calculated one, and can change with temperature."], "ground_state": {"method": "r²SCAN+U", "program": "dft", "energy_above_hull_meV_per_atom": 17, "magnetic_order": "antiferromagnetic"}, "notes_on_the_results": {"notes": ["In the calculated order, spins are parallel out to 5.14 Å, and opposed in all of the Mn2–Mn2 pairs at 5.24 Å and in all of the Mn1–Mn1 pairs at 5.42 Å. An element's sites are numbered as they come in the structure. The real crystal's pattern can be another.", "Spin–orbit coupling is added to the collinear state by second variation. In r²SCAN the spin moments within atomic spheres are Mn1 ±4.12, Mn2 ±4.12, Mo2 ±0.03, O1 ±0.03 μB. This calculation leaves out the U, so its moments and gap differ from the ground state's. Without spin–orbit coupling, and on a rough k-mesh, the gap is about 2.1 eV.", "The easiest direction comes out as [0.38 0 1]. Spins along b cost 0.0336 meV per magnetic atom more, and along [1 0 −0.48], the hardest, 0.1006. The barrier between the first two is K = 0.062 MJ/m³. K is less than semilocal functionals usually miss by in an insulator, so which direction is easier isn't settled.", "In meV per magnetic atom, the energy along b less that along [0.38 0 1] is made of +0.0161 from spin–orbit coupling in second variation and +0.0175 from the dipolar fields between the atoms (without a sample's shape). Half the change in each element's spin–orbit energy is Mn +0.0047, Mo +0.0124, O −0.0014. That splits what two elements cause together equally between them, and would add up to the first part if second order were exact.", "Orbital moments projected on orthogonalised (Löwdin) atomic orbitals are all under 0.002 μB.", "The dipolar part is summed over the spin density of the run without spin–orbit coupling. It leaves out each atom's field on itself, taking an atom to be all the points that lie nearest to it. With touching spheres as the atoms, it would be +0.0172 meV per magnetic atom, in place of +0.0175.", "In its projected form, r²SCAN sees the spin density only along the direction that is being tested, so a tilt of the spins away from that direction has no exchange field. Symmetry lets the spins cant when they lie along some of these directions. The projected form leaves out the energy of that canting, which can exceed the whole anisotropy, and reverse its sign. Second variation in the multicollinear form, which includes canting but can also give an ion a false anisotropy, above all one of spin ½, would make the whole energy along b less that along [0.38 0 1] +0.0298 meV per magnetic atom, in place of +0.0336.", "The finest k-mesh has 144 points, with a smearing of 0.05 eV. The directions are compared by their free energies at that smearing. The PAW data and the cutoff, of 594 eV, are the defaults of the DFT code.", "The remaining notes are on the crystal's structure and ground state.", "The crystal lies 17 meV per atom above another structure of this formula, one from the Materials Project in space group P2/c."]}, "run_times": {"this_property": ["r²SCAN single point (48 atoms, 18 k-points, spin-polarised): 19 s on 16 vCPUs (Intel Xeon).", "NumPy and SciPy, dipolar sum over the spin density: 27 s on 16 vCPUs (Intel Xeon).", "r²SCAN single point with force-theorem magnetic anisotropy, continued from the converged state, 3 runs (48 atoms, 18 k-points, spin-polarised): from 66 s to 3.6 min (144-point k-mesh for the non-self-consistent bands) on 16 vCPUs (Intel Xeon), summing to 7.9 min.", "Together these used 2.3 vCPU-hours."]}}